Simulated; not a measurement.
{"formula": "La4Mn3TiO12", "space_group": "P-1", "property": "Bader charges", "method": {"name": "r²SCAN+U (U = 1.7 eV on Mn and 1.4 eV on Ti), with Bader's analysis of the density", "program": "our DFT code", "known_error": "In our tests on over 100 crystals, our DFT code's and VASP's mean charges of an element differed by 0.01 e in the median, and by about 0.3 e at most, in perchlorates, where our DFT code's match a calculation with all the electrons."}, "notes": ["Sites are numbered by element in the order of the structure's list, and are given only where an element's atoms differ by 0.05 e or more.", "A Bader charge is not an oxidation state: in a salt it's usually smaller, and in an alloy it also counts how the atoms share the space.", "Our own script averages the atoms' charges, and gives any maximum of the density on a bond between two like atoms of a non-metal or metalloid to those atoms.", "The remaining notes are on the crystal's structure and ground state.", "In our tests on oxides, the gap in r²SCAN with a U missed measured ones by 0.5 eV on average, and was about as often too wide as too narrow.", "r²SCAN+U can choose the wrong magnetic order, or give one to a crystal that really has none."], "structure": {"cell": {"a": 5.575, "b": 5.716, "c": 7.865, "alpha": 90.49, "beta": 90.17, "gamma": 89.68}, "sites": [["La", "2i", 0.0112, 0.5487, 0.7527], ["La", "2i", 0.4938, 0.0428, 0.7544], ["Mn", "1a", 0, 0, 0], ["Mn", "1b", 0, 0, 0.5], ["Mn", "1e", 0.5, 0.5, 0], ["Ti", "1h", 0.5, 0.5, 0.5], ["O", "2i", 0.0794, 0.0195, 0.2402], ["O", "2i", 0.2182, 0.3068, 0.5425], ["O", "2i", 0.2275, 0.3059, 0.9574], ["O", "2i", 0.282, 0.7997, 0.9577], ["O", "2i", 0.3074, 0.7824, 0.546], ["O", "2i", 0.4154, 0.5214, 0.2555]], "relaxed_in": "r²SCAN+U (U = 1.7 eV on Mn and 1.4 eV on Ti)", "starting_structure": "a guess, made by putting other elements into another crystal's structure, and relaxing or resizing it with learned potentials"}, "values": {"mean_charges_e": {"La": 2.15, "Mn": 1.71, "Ti": 2.35, "O": -1.34}, "charges_of_unlike_sites_e": {"Mn1": 1.78, "Mn2": 1.57, "Mn3": 1.79}, "mean_basin_volumes_Å3": {"La": 17.6, "Mn": 8.1, "Ti": 6.7, "O": 12.4}}, "ground_state": {"method": "r²SCAN+U", "program": "our DFT code", "energy_above_hull_meV_per_atom": 0, "magnetic_order": "ferromagnetic"}, "run_times": {"this_property": ["Our DFT code, r²SCAN+U single point with Bader charges (20 atoms, 192 k-points, spin-polarised): 72 s on 16 vCPUs (AMD EPYC)."]}}